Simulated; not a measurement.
{"fragment": "SiH3", "formula": "SiH3", "covered_by": "O*, 8 in the cell, or 7.9 a nm²", "face": "Ru(0001)", "about": "Part of a network of reactions for the thermal atomic layer deposition of Ru on itself. The slab was cut from the crystal at rev-vdW-DF2's lattice (a = 2.711, c = 4.276 Å), and is 6.4 Å thick, with its lowest 50% of atoms held. In rev-vdW-DF2's tests of this slab with Cl, CO and an adatom, a finer k-mesh than the energies' moved an energy of adsorption by up to 0.01 eV (0.5%), a wider cell (where the site was the same) by 0.01 eV (0.6%), and more held layers by 0.07 eV (3.3%), where the percentages are of those energies' mean size.", "method": "Plane-wave PAW DFT in our DFT code. rev-vdW-DF2 made the structures and vibrations, from starts that learned potentials proposed, and r²SCAN+rVV10, optB88-vdW and RPBE are single points on those structures. optB88-vdW is close kin to rev-vdW-DF2, so their agreement shows little. RPBE has no dispersion, so it binds large fragments too weakly, to the slab and to each other. A star marks what is adsorbed. Energies are electronic, with no zero-point energy unless they say so. PET-MAD ran with D3 dispersion. The slab is Ru64, with its lowest 32 atoms held, in a cell of 1.02 nm² by 22.5 Å, with a dipole correction. Its k-mesh is 2×2 shifted for structures and 3×3 shifted for energies, which are extrapolated from a Gaussian smearing of 0.2 eV. Each energy had a search for lower electronic states. rev-vdW-DF2's also tested for a magnet, and the other methods have spin only where it found one. In a bond or a structure the slab's atoms are marked (s) and the layer's (l), and z is from the slab's highest atom under the layer alone. Atoms count as bonded within 1.22 times the sum of their covalent radii plus 0.1 Å, and hollows of different stacking aren't told apart. Wavenumbers are with the slab held still, so by the reduced mass the stretch of a bond to one of its atoms is too low, by up to about half where that atom is much the lighter. The layer is held still too, so the stretch of a heavy atom's bond to one of its light atoms can be several times too low. The layer's copies are spectators, and whatever the equation names is added to them. Every structure has that same count, which stay whole on the slab but are arranged anew, and its energy is taken against the layer alone, as its own search arranged it, which needn't be the lowest way. What is added can squeeze the spectators into the rest of a small cell, which can cost more than on a wide face at this coverage. Only a metal atom that is added, bare or in a complex, may bond to spectators, and not if one of its ligands is their like. Any other bond to one counts as another species, and so as another step. Whether such a layer would form, or last at a process's temperature, isn't tested here.", "the_layer_alone_in_rev-vdW-DF2": {"copies_by_their_bonds": {"O to 3 Ru": 8}}, "known_errors": ["Against 9 binding energies of H, O and small molecules on Ru, Rh and Ir, derived from measurements, the mean absolute error was 0.33 eV (29% of the mean size) in rev-vdW-DF2, 0.49 (43%) in r²SCAN+rVV10, 0.33 (29%) in optB88-vdW and 0.29 (25%) in RPBE. In rev-vdW-DF2, all of them were too strong. RPBE's error is mostly that of NH₃ and two alkanes, which it binds too weakly or not at all. In rev-vdW-DF2, 7 differences between them of over 0.2 eV (0.61 on average) were 25% off, and 100% had the right sign. So rev-vdW-DF2 missed our pass mark (0.2 eV and 25%, with differences under 50% off and 85% right in sign). Trends between faces are barely tested. No measured case had a halogen, a precursor or a large ligand, or was on Mo or a compound.", "That check is of clean faces. Among spectators only two values were checked, water's binding among O on Ru and CO's barrier to burning among O on Rh (with 0.44 of a layer, against the measured 0.5), and the mean absolute error was 0.18 eV (20% of the mean size) in rev-vdW-DF2, 0.33 (37%) in r²SCAN+rVV10, 0.18 (21%) in optB88-vdW and 0.27 (30%) in RPBE. These are too few for a pass.", "A lower arrangement may exist. A fragment that is no step's reactant has seldom had such a start.", "Of 161 random states and tops on covered faces, a search twice as long from another seed found one lower by over 0.1 eV for 29 (18%), by 1.12 eV at most, and only a higher one for 25. It found one for 1 of the 2 that had none.", "In 14 random cases with no spin in the narrower cells, VASP's r²SCAN+rVV10 gave the saddles' heights over their two ends within 0.008 eV of this program's on average (1.0% of their mean size), and 0.04 eV at worst."], "search": "The learned potential PET-MAD relaxed 56 starts, and then 32 changes to the lowest. Some were set aside, as it bonded to a spectator (5 starts); it broke up (3 starts). Another learned potential relaxed the lowest again. DFT relaxed 2 of the proposed structures.", "reaction": "SiH4(g) → SiH3* + 0.5 H2(g)", "its_energy_eV": {"covered": {"rev-vdW-DF2": -1.7, "r²SCAN+rVV10": -1.96, "optB88-vdW": -1.47, "RPBE": -1.01, "range": "0.95 eV, 62% of their mean size (0.49 eV without RPBE)", "signs": "agree"}, "clean": {"rev-vdW-DF2": -2.6, "r²SCAN+rVV10": -2.98, "optB88-vdW": -2.37, "RPBE": -1.96}}, "rise_from_the_clean_face_eV": {"rev-vdW-DF2": 0.9, "r²SCAN+rVV10": 1.02, "optB88-vdW": 0.91, "RPBE": 0.94, "range": "0.12 eV, 13% of their mean size (0.12 eV without RPBE)", "signs": "agree"}, "in_rev-vdW-DF2": {"bonded": "Si to 3 Ru; H to 1 Ru (×2)", "bonded_on_the_clean_face": "Si to 3 Ru; H to 1 Ru (×2)", "bonds_to_the_slab_Å": {"Si1–Ru(s)": [2.34, 2.41, 2.42], "H3–Ru(s)": [1.73], "H4–Ru(s)": [1.74]}, "own_bonds_Å": {"Si1–H2": 1.49, "Si1–H3": 1.75, "Si1–H4": 1.73}, "bader_charge_e": 0.34, "bader_charges_e": {"Si1": 1.72, "H2": -0.58, "H3": -0.39, "H4": -0.41}, "work_function_eV": {"the_layer_alone": 6.06, "with_it": 5.69}, "wavenumbers_cm-1": "197 211 357 488 507 543 581 969 1029 1583 1610 2174", "to_the_nearest_spectators_Å": ["H4–O(l) 2.90", "H3–O(l) 3.04", "Si1–O(l) 3.15"], "structure_Å": "Si1 0.00 0.00 1.74; H2 0.14 0.09 3.22; H3 -0.14 -1.74 1.65; H4 -1.56 0.75 1.63; Ru(s) 1.33 0.81 -0.01; Ru(s) -1.37 0.77 -0.10; Ru(s) 0.00 -1.59 -0.06; O(l) -4.03 -0.70 1.18; O(l) -2.79 -3.16 1.20; O(l) 2.69 1.57 1.25"}, "run_times": ["a search for a fragment's layers with the learned potential PET-MAD (82 atoms): 707 s on 16 vCPUs (AMD EPYC).", "anneals by molecular dynamics, and relaxations with a learned potential, and not DFT (72 atoms): 100 s on one shared H100.", "relaxations with a learned potential, and not DFT, 2 runs (72 to 76 atoms): 1 s each on one shared H100.", "rev-vdW-DF2 relaxation of a slab in our DFT code, 6 runs (72 to 76 atoms): 32 to 55 s each on 16 vCPUs (AMD EPYC).", "rev-vdW-DF2 single point on a slab in our DFT code, with a search for lower electronic states, 3 runs (72 to 76 atoms): 19 to 232 s each on 16 vCPUs (AMD EPYC).", "a search for a fragment's poses with the learned potential PET-MAD (68 atoms): 102 s on 16 vCPUs (AMD EPYC).", "a search for a fragment's poses among spectators with the learned potential PET-MAD (76 atoms): 121 s on 16 vCPUs (AMD EPYC).", "r²SCAN+rVV10 single point on a slab in our DFT code, with a search for lower electronic states, 2 runs (72 to 76 atoms): 119 to 129 s each on 16 vCPUs (AMD EPYC).", "optB88-vdW single point on a slab in our DFT code, with a search for lower electronic states, 2 runs (72 to 76 atoms): 36 to 42 s each on 16 vCPUs (AMD EPYC).", "RPBE single point on a slab in our DFT code, with a search for lower electronic states, 2 runs (72 to 76 atoms): 29 to 45 s each on 16 vCPUs (AMD EPYC).", "rev-vdW-DF2 force constants of an adsorbate by finite differences in our DFT code (76 atoms): 238 s on 16 vCPUs (AMD EPYC)."]}